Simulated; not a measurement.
{"formula": "Cr2ZrS4", "space_group": "C2/m", "property": "magnetic moments under pressure", "method": {"name": "r²SCAN, from cells of slightly less and more volume with the shape and atoms relaxed, at 0 K", "program": "dft", "known_error": "In our tests of r²SCAN on three strongly magnetic metals, the net moment's fall with pressure was within 12% of the measured one in two of them, but three times too small in YFe₂, and in 29 crystals whose d ln m/d ln V was 1 or more, another meta-GGA found no magnetic order in half, and typically differed by a factor of two in the rest."}, "notes": ["The remaining notes are on the crystal's structure and ground state.", "Without a U, r²SCAN can turn an insulating sulfide or selenide with moments into a metal, as r²SCAN did GaV₄S₈ in our tests, though most such metals had no gap in HSE06 either.", "r²SCAN can give a metal moments that are too large, or that the real one lacks, and can choose the wrong order."], "values": {"log_moment_slope_with_log_volume": 0.94, "hydrostatic_bulk_modulus_GPa": 76.7}, "structure": {"cell": {"a": 13.444, "b": 3.519, "c": 6.187, "beta": 117.25}, "sites": [["Cr", "4i", 0.2605, 0, 0.2734], ["Zr", "2a", 0, 0, 0], ["S", "4i", 0.1336, 0, 0.4577], ["S", "4i", 0.3624, 0, 0.0261]], "relaxed_in": "r²SCAN", "starting_structure": "a guess, made by putting other elements into another crystal's structure, and relaxing or resizing it with learned potentials"}, "ground_state": {"method": "r²SCAN", "program": "dft", "energy_above_hull_meV_per_atom": 47, "magnetic_order": "ferromagnetic"}, "notes_on_the_results": {"notes": ["With 2% less and more volume (steps of 0.02 in ln V), and the shape and atoms relaxed, in the same magnetic order, the pressure changes by +1.64 and −1.43 GPa, which is a bulk modulus of 76.7 GPa. Each 1% of volume changes a by 0.28%, b by 0.34% and c by 0.41%, and the angles too.", "The integral of the spin density's size, which is 1.13 μB per atom, changes by −1.75% when squeezed and by +2.00% when stretched, so d ln m/d ln V is 0.94. The net moment changes by −0.106 and +0.128 μB per formula unit."]}, "run_times": {"this_property": ["r²SCAN relaxation in a fixed cell, 7 runs (7 atoms, 768 k-points, spin-polarised): from 26 s (3 steps) to 34 s (4 steps) on 16 vCPUs (AMD EPYC), summing to 3.5 min."]}}